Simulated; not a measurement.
{"material": "amorphous GaNdO₃ on Si", "family": "amorphous insulators on silicon, germanium and other cubic channels", "design": {"channel": "Si", "host": "Nd", "guest": "Ga", "share": 0.5, "nitrogen": 0}, "what": "one periodic stack of amorphous GaNdO₃ and Si(001), with two interfaces", "formula": "Ga23Nd23O85Si88", "method": "A stack is periodic, with two abrupt interfaces on Si(001), and has no native oxide, interlayer, hydrogen or fixed charge. The insulator has just enough extra anions to take the electrons of the faces' cut bonds. The insulator was melted and quenched between the faces by the learned potential PET-MAD, with every mass set to 25 u, under restraints that keep the channel whole, its back bonds free of anions, the anions apart and the film unpolarised. Then r²SCAN relaxed it for up to about eight steps at one k-point, with the channel's inner planes held, and lined up the two sides by the potentials at their atoms. The insulator's edges are medians over 6 cells of the glass alone, which PET-MAD quenched and r²SCAN relaxed. They are from PBE0 with 1/ε∞ of exact exchange, in one snapshot of PET-MAD's zero-point and 300 K vibrations. The channel's edges are HSE06's at r²SCAN's lattice, with the valence edge raised as spin–orbit coupling raises r²SCAN's. The code is our DFT code, but for the channel's lattice and spin–orbit shift and the glass's ε∞, which are VASP's.", "check_against_measurements": {"summary": "This method failed its check, against internal photoemission from one group on 12 channels and photoemission from seven groups on silicon. Between channels, a change in the insulator's conduction edge over the channel's valence edge was 0.68 eV off (root mean square), where 0.5 was allowed and predicting no change gives 0.70. A change of insulator was 0.69 eV off for electrons, against 0.64, and 0.87 for holes, against 0.92. Without silica, both were about twice as far off as predicting no change. Against internal photoemission, the conduction edges of insulators other than silica lay 0.5 eV too low on silicon, on average, and 0.5 eV too high on germanium. Barriers for holes were 0.7 eV too high on average, and Al₂O₃'s and HfO₂'s on silicon 0.9 to 2.3 eV too high. Nine of the alloy channels weren't compared, SiGe among them. The channel's gap, which the barrier for electrons subtracts, is unchecked, as are the density, the permittivity and the bonds.", "properties": {}}, "known_limit": "Where our DFT code holds a lanthanide's 4f shell in the core, it uses pslibrary's PAW files with an added f projector. That projector was set by agreement with VASP, so a repeat in VASP isn't wholly independent.", "caveats": ["The potential feels no long-range field, and it sets where the ions near the interface end up, and so the interface's dipole. Melting eight pairs again in r²SCAN moved their mean barriers by up to 0.7 eV, and the standard errors leave that out.", "A stack has a gap if r²SCAN gives it over 0.3 eV at its one k-point. The others are averaged in, and the mean is unsound if they are the majority.", "The learned potential treated Nd as La. DFT has Nd with its 4f shell in the core, so the edges leave out any 4f levels.", "By our own rule, a cell is partly crystallised if its cations' strongest Bragg peak is over half a perfect crystal's. Glassy ones have 0.15 to 0.4 of it, and some lie between.", "The hybrid's gaps of these glasses can miss those of real films by about 2 eV either way. Silica's is 9.9 eV against a measured 8.9 (Afanas'ev and Stesmans, 2000)."], "this_stack": {"electron_barrier_ev": 1.447, "hole_barrier_ev": 2.599, "r2scan_gap_at_one_k_point_ev": 1.222}, "mean_of_all_stacks": {"electron_barrier_ev": 1.195, "hole_barrier_ev": 2.85, "percent_with_a_gap": 80.0}, "partly_crystallised": false, "strongest_bragg_peak_of_the_cations": 0.264, "mean_atom_of_the_channel_faces": {"bonds_to_insulator_anions": 2.0, "bonds_to_insulator_cations": 0.0, "bonds_along_the_face": 0.0, "share_with_under_four_bonds": 0.0}, "largest_force_left_ev_angstrom": 0.19, "quench_ps": 14.7, "structure_from_learned_potential": {"lattice_angstrom": [[10.88, 0.0, 0.0], [0.0, 10.88, 0.0], [0.0, 0.0, 32.016]], "sites_fractional": [["Si", 0.0268, 0.0183, 0.4225], ["Si", 0.2351, 0.2243, 0.4267], ["Si", 0.9755, 0.4968, 0.4239], ["Si", 0.2552, 0.7854, 0.4289], ["Si", 0.4773, 0.9781, 0.4282], ["Si", 0.7736, 0.2802, 0.4288], ["Si", 0.5261, 0.5208, 0.4275], ["Si", 0.7351, 0.7274, 0.4233], ["Si", 0.1258, 0.3767, 0.3871], ["Si", 0.3743, 0.1199, 0.3829], ["Si", 0.1294, 0.8805, 0.3788], ["Si", 0.37, 0.6291, 0.3893], ["Si", 0.6282, 0.3778, 0.384], ["Si", 0.875, 0.1302, 0.3857], ["Si", 0.621, 0.8731, 0.3849], ["Si", 0.8687, 0.6237, 0.3783], ["Si", 0.0016, 0.2529, 0.3416], ["Si", 0.2536, 0.0031, 0.3376], ["Si", 0.0001, 0.7512, 0.3394], ["Si", 0.2512, 0.5016, 0.3433], ["Si", 0.5005, 0.2498, 0.3417], ["Si", 0.7491, 0.0009, 0.3425], ["Si", 0.4961, 0.7479, 0.3419], ["Si", 0.7469, 0.4966, 0.3379], ["Si", 0.125, 0.125, 0.2973], ["Si", 0.375, 0.375, 0.2973], ["Si", 0.125, 0.625, 0.2973], ["Si", 0.375, 0.875, 0.2973], ["Si", 0.625, 0.125, 0.2973], ["Si", 0.875, 0.375, 0.2973], ["Si", 0.625, 0.625, 0.2973], ["Si", 0.875, 0.875, 0.2973], ["Si", 0.0, 0.0, 0.2549], ["Si", 0.25, 0.25, 0.2549], ["Si", 0.0, 0.5, 0.2549], ["Si", 0.25, 0.75, 0.2549], ["Si", 0.5, 0.0, 0.2549], ["Si", 0.75, 0.25, 0.2549], ["Si", 0.5, 0.5, 0.2549], ["Si", 0.75, 0.75, 0.2549], ["Si", 0.125, 0.375, 0.2124], ["Si", 0.375, 0.125, 0.2124], ["Si", 0.125, 0.875, 0.2124], ["Si", 0.375, 0.625, 0.2124], ["Si", 0.625, 0.375, 0.2124], ["Si", 0.875, 0.125, 0.2124], ["Si", 0.625, 0.875, 0.2124], ["Si", 0.875, 0.625, 0.2124], ["Si", 0.0, 0.25, 0.1699], ["Si", 0.25, 0.0, 0.1699], ["Si", 0.0, 0.75, 0.1699], ["Si", 0.25, 0.5, 0.1699], ["Si", 0.5, 0.25, 0.1699], ["Si", 0.75, 0.0, 0.1699], ["Si", 0.5, 0.75, 0.1699], ["Si", 0.75, 0.5, 0.1699], ["Si", 0.125, 0.125, 0.1274], ["Si", 0.375, 0.375, 0.1274], ["Si", 0.125, 0.625, 0.1274], ["Si", 0.375, 0.875, 0.1274], ["Si", 0.625, 0.125, 0.1274], ["Si", 0.875, 0.375, 0.1274], ["Si", 0.625, 0.625, 0.1274], ["Si", 0.875, 0.875, 0.1274], ["Si", 0.0065, 0.9951, 0.0881], ["Si", 0.2504, 0.2495, 0.0858], ["Si", 0.0029, 0.4984, 0.0835], ["Si", 0.2577, 0.7429, 0.083], ["Si", 0.4995, 0.998, 0.0839], ["Si", 0.7497, 0.2527, 0.0844], ["Si", 0.5051, 0.4953, 0.0838], ["Si", 0.7485, 0.7517, 0.0846], ["Si", 0.1359, 0.3766, 0.0411], ["Si", 0.3686, 0.1205, 0.0434], ["Si", 0.1307, 0.8755, 0.0444], ["Si", 0.3869, 0.6159, 0.0382], ["Si", 0.6259, 0.3713, 0.0378], ["Si", 0.8857, 0.1247, 0.0486], ["Si", 0.627, 0.8784, 0.0401], ["Si", 0.8749, 0.6252, 0.0424], ["Si", 0.0257, 0.2269, 0.0054], ["Si", 0.2285, 0.0162, 0.9985], ["Si", 0.9807, 0.7779, 0.0049], ["Si", 0.2848, 0.4628, 0.9951], ["Si", 0.48, 0.2485, 0.9999], ["Si", 0.7806, 0.992, 0.0048], ["Si", 0.5303, 0.7324, 0.9962], ["Si", 0.7349, 0.5242, 0.9982], ["O", 0.6818, 0.8453, 0.5443], ["O", 0.4127, 0.6926, 0.7682], ["O", 0.8849, 0.947, 0.9058], ["Nd", 0.7681, 0.019, 0.4976], ["O", 0.6535, 0.1007, 0.5516], ["Nd", 0.4394, 0.9417, 0.8957], ["O", 0.5702, 0.9488, 0.7279], ["O", 0.9745, 0.4035, 0.7816], ["Nd", 0.801, 0.3171, 0.7134], ["O", 0.1801, 0.2888, 0.8217], ["Nd", 0.4864, 0.374, 0.7562], ["O", 0.1253, 0.1208, 0.7243], ["O", 0.1454, 0.5738, 0.8241], ["O", 0.2925, 0.0779, 0.8672], ["O", 0.042, 0.7438, 0.9598], ["O", 0.5278, 0.387, 0.5572], ["O", 0.3268, 0.3247, 0.625], ["Nd", 0.3463, 0.3062, 0.8678], ["O", 0.0214, 0.5109, 0.5791], ["Nd", 0.4848, 0.2333, 0.5069], ["Nd", 0.0746, 0.7149, 0.6013], ["Nd", 0.2034, 0.2968, 0.6868], ["Ga", 0.9408, 0.9191, 0.8009], ["Nd", 0.5212, 0.1096, 0.6783], ["O", 0.1751, 0.7024, 0.7317], ["O", 0.474, 0.4565, 0.8296], ["O", 0.6736, 0.4637, 0.7352], ["O", 0.7992, 0.3433, 0.5758], ["Ga", 0.0364, 0.6478, 0.7028], ["Ga", 0.7408, 0.9209, 0.8762], ["O", 0.9978, 0.5777, 0.4668], ["Nd", 0.5371, 0.6739, 0.8332], ["O", 0.6531, 0.2586, 0.6426], ["O", 0.0152, 0.2811, 0.6422], ["O", 0.9068, 0.6311, 0.7373], ["Nd", 0.201, 0.7658, 0.8142], ["O", 0.7081, 0.6743, 0.7903], ["O", 0.4583, 0.9526, 0.6011], ["O", 0.2802, 0.0826, 0.6498], ["O", 0.69, 0.6932, 0.6877], ["O", 0.3536, 0.7523, 0.8724], ["Ga", 0.8849, 0.3763, 0.9224], ["O", 0.4625, 0.7838, 0.9556], ["O", 0.8742, 0.8784, 0.992], ["O", 0.1968, 0.8758, 0.5714], ["O", 0.6846, 0.5381, 0.8714], ["O", 0.6282, 0.631, 0.4426], ["Nd", 0.9032, 0.4348, 0.5253], ["Ga", 0.9026, 0.1119, 0.9284], ["O", 0.9901, 0.7732, 0.8212], ["O", 0.8764, 0.0868, 0.6802], ["O", 0.6221, 0.2131, 0.7312], ["O", 0.8793, 0.387, 0.4421], ["O", 0.3712, 0.2147, 0.722], ["Nd", 0.6367, 0.0972, 0.7939], ["O", 0.9838, 0.9489, 0.4658], ["O", 0.7938, 0.9666, 0.8239], ["O", 0.1625, 0.7714, 0.4689], ["Ga", 0.3077, 0.17, 0.603], ["O", 0.6442, 0.6371, 0.9761], ["O", 0.8339, 0.7208, 0.6119], ["Nd", 0.8446, 0.1518, 0.6089], ["Ga", 0.1327, 0.0246, 0.8739], ["O", 0.0388, 0.1436, 0.8969], ["Ga", 0.3088, 0.5998, 0.7327], ["O", 0.5478, 0.3032, 0.8959], ["O", 0.6256, 0.0465, 0.8841], ["O", 0.4091, 0.6837, 0.569], ["O", 0.6498, 0.7858, 0.8923], ["Ga", 0.9631, 0.0835, 0.7294], ["O", 0.7256, 0.2323, 0.4738], ["O", 0.7633, 0.0738, 0.9622], ["O", 0.4452, 0.2124, 0.8101], ["Ga", 0.9787, 0.8065, 0.909], ["Nd", 0.2702, 0.1147, 0.7835], ["Ga", 0.7286, 0.6406, 0.9147], ["Nd", 0.3903, 0.538, 0.6269], ["O", 0.7045, 0.9814, 0.6309], ["O", 0.5278, 0.1581, 0.9631], ["O", 0.9512, 0.9188, 0.7435], ["O", 0.1285, 0.1194, 0.4419], ["O", 0.2384, 0.5188, 0.9516], ["O", 0.3092, 0.2618, 0.4674], ["Nd", 0.2577, 0.7262, 0.9375], ["Ga", 0.6153, 0.9607, 0.5823], ["O", 0.0175, 0.7923, 0.6678], ["O", 0.8424, 0.4786, 0.6581], ["O", 0.5434, 0.0389, 0.4683], ["O", 0.5007, 0.9056, 0.8156], ["O", 0.7661, 0.5881, 0.5327], ["Nd", 0.8983, 0.5835, 0.823], ["Ga", 0.9881, 0.4422, 0.6311], ["O", 0.1015, 0.5356, 0.6638], ["O", 0.9416, 0.08, 0.5449], ["O", 0.3823, 0.3527, 0.9817], ["O", 0.7973, 0.2337, 0.9038], ["Ga", 0.3489, 0.828, 0.5933], ["O", 0.8817, 0.6799, 0.8955], ["Nd", 0.9371, 0.2423, 0.8303], ["O", 0.951, 0.2718, 0.9636], ["Ga", 0.4617, 0.862, 0.7607], ["O", 0.9647, 0.7777, 0.5345], ["O", 0.3021, 0.9198, 0.752], ["O", 0.715, 0.2976, 0.8186], ["Ga", 0.9892, 0.755, 0.4771], ["O", 0.2778, 0.9548, 0.9562], ["O", 0.791, 0.4904, 0.9513], ["Ga", 0.621, 0.3886, 0.8531], ["Nd", 0.8073, 0.8747, 0.683], ["Nd", 0.195, 0.9093, 0.6892], ["O", 0.129, 0.8573, 0.8886], ["O", 0.8629, 0.1628, 0.7658], ["Ga", 0.7418, 0.6036, 0.642], ["O", 0.3681, 0.8795, 0.4437], ["O", 0.2808, 0.7525, 0.6411], ["O", 0.0749, 0.0211, 0.8178], ["O", 0.2504, 0.4447, 0.7511], ["Ga", 0.6452, 0.3687, 0.5992], ["Ga", 0.7355, 0.6187, 0.7376], ["Ga", 0.1377, 0.4327, 0.7938], ["O", 0.9483, 0.4208, 0.8739], ["O", 0.4941, 0.4585, 0.4722], ["Ga", 0.8086, 0.7387, 0.555], ["O", 0.2987, 0.1454, 0.5487], ["Ga", 0.6408, 0.1793, 0.9207], ["Nd", 0.13, 0.0136, 0.5235], ["O", 0.4042, 0.5186, 0.6952], ["Nd", 0.5539, 0.5909, 0.5278], ["O", 0.8184, 0.7812, 0.4615], ["O", 0.1194, 0.1186, 0.988], ["O", 0.6116, 0.536, 0.6139]]}, "structure_after_r2scan": {"lattice_angstrom": [[10.88, 0.0, 0.0], [0.0, 10.88, 0.0], [0.0, 0.0, 32.016]], "sites_fractional": [["Si", 0.0226, 0.0237, 0.4234], ["Si", 0.238, 0.2195, 0.4282], ["Si", 0.9715, 0.4918, 0.4248], ["Si", 0.2484, 0.7885, 0.4286], ["Si", 0.4737, 0.9757, 0.4274], ["Si", 0.7705, 0.2776, 0.428], ["Si", 0.5265, 0.5198, 0.4273], ["Si", 0.7323, 0.7261, 0.4233], ["Si", 0.1267, 0.3749, 0.389], ["Si", 0.3725, 0.1186, 0.3825], ["Si", 0.1237, 0.8835, 0.3792], ["Si", 0.3669, 0.6285, 0.3905], ["Si", 0.6266, 0.3777, 0.3834], ["Si", 0.8739, 0.132, 0.3849], ["Si", 0.6192, 0.8721, 0.3847], ["Si", 0.868, 0.6216, 0.3789], ["Si", 0.0026, 0.2542, 0.3417], ["Si", 0.2518, 0.0016, 0.3374], ["Si", 0.999, 0.7503, 0.3396], ["Si", 0.2498, 0.5005, 0.3437], ["Si", 0.4992, 0.2485, 0.3413], ["Si", 0.7483, 1.0, 0.3422], ["Si", 0.4943, 0.746, 0.342], ["Si", 0.7467, 0.496, 0.3376], ["Si", 0.125, 0.125, 0.2973], ["Si", 0.375, 0.375, 0.2973], ["Si", 0.125, 0.625, 0.2973], ["Si", 0.375, 0.875, 0.2973], ["Si", 0.625, 0.125, 0.2973], ["Si", 0.875, 0.375, 0.2973], ["Si", 0.625, 0.625, 0.2973], ["Si", 0.875, 0.875, 0.2973], ["Si", 0.0, 0.0, 0.2549], ["Si", 0.25, 0.25, 0.2549], ["Si", 0.0, 0.5, 0.2549], ["Si", 0.25, 0.75, 0.2549], ["Si", 0.5, 0.0, 0.2549], ["Si", 0.75, 0.25, 0.2549], ["Si", 0.5, 0.5, 0.2549], ["Si", 0.75, 0.75, 0.2549], ["Si", 0.125, 0.375, 0.2124], ["Si", 0.375, 0.125, 0.2124], ["Si", 0.125, 0.875, 0.2124], ["Si", 0.375, 0.625, 0.2124], ["Si", 0.625, 0.375, 0.2124], ["Si", 0.875, 0.125, 0.2124], ["Si", 0.625, 0.875, 0.2124], ["Si", 0.875, 0.625, 0.2124], ["Si", 0.0, 0.25, 0.1699], ["Si", 0.25, 0.0, 0.1699], ["Si", 0.0, 0.75, 0.1699], ["Si", 0.25, 0.5, 0.1699], ["Si", 0.5, 0.25, 0.1699], ["Si", 0.75, 0.0, 0.1699], ["Si", 0.5, 0.75, 0.1699], ["Si", 0.75, 0.5, 0.1699], ["Si", 0.125, 0.125, 0.1274], ["Si", 0.375, 0.375, 0.1274], ["Si", 0.125, 0.625, 0.1274], ["Si", 0.375, 0.875, 0.1274], ["Si", 0.625, 0.125, 0.1274], ["Si", 0.875, 0.375, 0.1274], ["Si", 0.625, 0.625, 0.1274], ["Si", 0.875, 0.875, 0.1274], ["Si", 0.0054, 0.9967, 0.0871], ["Si", 0.2484, 0.2496, 0.085], ["Si", 0.0008, 0.4994, 0.0829], ["Si", 0.2558, 0.7457, 0.0829], ["Si", 0.4979, 0.9994, 0.0834], ["Si", 0.7496, 0.2538, 0.084], ["Si", 0.5045, 0.4973, 0.084], ["Si", 0.7476, 0.7521, 0.0835], ["Si", 0.1317, 0.3772, 0.0401], ["Si", 0.3669, 0.1212, 0.0419], ["Si", 0.1306, 0.8771, 0.0425], ["Si", 0.3858, 0.6201, 0.0392], ["Si", 0.6252, 0.3748, 0.0376], ["Si", 0.885, 0.1276, 0.0471], ["Si", 0.6236, 0.8791, 0.0387], ["Si", 0.8745, 0.6266, 0.0403], ["Si", 0.0237, 0.2276, 0.002], ["Si", 0.2276, 0.0171, 0.9954], ["Si", 0.9799, 0.7801, 0.0024], ["Si", 0.2818, 0.4721, 0.9964], ["Si", 0.4765, 0.2568, 0.0001], ["Si", 0.7788, 0.9934, 0.0042], ["Si", 0.5226, 0.7343, 0.9942], ["Si", 0.7305, 0.5278, 0.996], ["O", 0.6718, 0.8478, 0.5413], ["O", 0.3939, 0.692, 0.7685], ["O", 0.8683, 0.9412, 0.9032], ["Nd", 0.758, 0.0108, 0.4973], ["O", 0.6338, 0.1021, 0.5495], ["Nd", 0.4282, 0.9339, 0.89], ["O", 0.5431, 0.9525, 0.726], ["O", 0.9588, 0.4042, 0.781], ["Nd", 0.7724, 0.3081, 0.7064], ["O", 0.1645, 0.2822, 0.8168], ["Nd", 0.4684, 0.3688, 0.7516], ["O", 0.1062, 0.1105, 0.719], ["O", 0.1309, 0.5728, 0.821], ["O", 0.2809, 0.0705, 0.8609], ["O", 0.0369, 0.7485, 0.9561], ["O", 0.5093, 0.3779, 0.5567], ["O", 0.2897, 0.3261, 0.626], ["Nd", 0.3396, 0.2906, 0.8595], ["O", 0.0033, 0.5058, 0.5786], ["Nd", 0.5043, 0.2361, 0.5012], ["Nd", 0.0559, 0.7062, 0.6018], ["Nd", 0.1785, 0.2976, 0.6874], ["Ga", 0.9237, 0.9167, 0.7968], ["Nd", 0.4976, 0.1044, 0.6765], ["O", 0.161, 0.7031, 0.7298], ["O", 0.4645, 0.4501, 0.8231], ["O", 0.6546, 0.4592, 0.7323], ["O", 0.7791, 0.3368, 0.5732], ["Ga", 0.0211, 0.6482, 0.7018], ["Ga", 0.7258, 0.9188, 0.8724], ["O", 0.9917, 0.5712, 0.4685], ["Nd", 0.5248, 0.6665, 0.83], ["O", 0.6334, 0.2539, 0.6414], ["O", 0.9858, 0.2789, 0.646], ["O", 0.8928, 0.6236, 0.7357], ["Nd", 0.1878, 0.7642, 0.8123], ["O", 0.6972, 0.6656, 0.7889], ["O", 0.4374, 0.9399, 0.5949], ["O", 0.2746, 0.0739, 0.6494], ["O", 0.6771, 0.695, 0.6868], ["O", 0.3426, 0.748, 0.868], ["Ga", 0.8747, 0.3735, 0.9195], ["O", 0.4509, 0.7806, 0.9532], ["O", 0.8741, 0.8821, 0.9911], ["O", 0.1755, 0.8579, 0.571], ["O", 0.6674, 0.5339, 0.8681], ["O", 0.626, 0.6303, 0.4426], ["Nd", 0.8852, 0.44, 0.525], ["Ga", 0.8893, 0.1077, 0.9246], ["O", 0.9763, 0.7728, 0.8173], ["O", 0.8514, 0.082, 0.6759], ["O", 0.5987, 0.2092, 0.728], ["O", 0.8755, 0.3827, 0.4439], ["O", 0.3479, 0.2126, 0.7189], ["Nd", 0.6212, 0.0945, 0.7891], ["O", 0.9683, 0.9597, 0.466], ["O", 0.7817, 0.9755, 0.8213], ["O", 0.1521, 0.7759, 0.4684], ["Ga", 0.2681, 0.171, 0.6035], ["O", 0.6377, 0.6399, 0.9748], ["O", 0.8169, 0.7205, 0.6111], ["Nd", 0.8166, 0.1467, 0.6065], ["Ga", 0.1186, 0.0231, 0.8679], ["O", 0.0193, 0.1392, 0.89], ["Ga", 0.2939, 0.5985, 0.7315], ["O", 0.5316, 0.2971, 0.891], ["O", 0.6096, 0.0409, 0.8837], ["O", 0.3861, 0.6671, 0.5679], ["O", 0.6358, 0.7798, 0.8866], ["Ga", 0.9417, 0.0808, 0.7244], ["O", 0.718, 0.2266, 0.4724], ["O", 0.7586, 0.0729, 0.9615], ["O", 0.4315, 0.2017, 0.8036], ["Ga", 0.9673, 0.8043, 0.9049], ["Nd", 0.2486, 0.1134, 0.7779], ["Ga", 0.7181, 0.6375, 0.91], ["Nd", 0.3687, 0.531, 0.6264], ["O", 0.6798, 0.98, 0.6281], ["O", 0.526, 0.1689, 0.9632], ["O", 0.9166, 0.9177, 0.7394], ["O", 0.1284, 0.1187, 0.4437], ["O", 0.2331, 0.5337, 0.954], ["O", 0.32, 0.2514, 0.4679], ["Nd", 0.2481, 0.7311, 0.9335], ["Ga", 0.5945, 0.9589, 0.5787], ["O", 0.004, 0.7944, 0.6665], ["O", 0.8158, 0.4733, 0.6545], ["O", 0.5426, 0.0355, 0.4673], ["O", 0.4959, 0.9009, 0.8141], ["O", 0.7463, 0.5874, 0.533], ["Nd", 0.8879, 0.5822, 0.8198], ["Ga", 0.966, 0.4378, 0.6304], ["O", 0.0798, 0.5354, 0.6617], ["O", 0.9116, 0.0593, 0.5482], ["O", 0.3789, 0.3619, 0.9828], ["O", 0.784, 0.2316, 0.9018], ["Ga", 0.3295, 0.8143, 0.5908], ["O", 0.8716, 0.6761, 0.8913], ["Nd", 0.9162, 0.2415, 0.8261], ["O", 0.9482, 0.2707, 0.96], ["Ga", 0.4434, 0.8616, 0.7605], ["O", 0.954, 0.7685, 0.5348], ["O", 0.2816, 0.9155, 0.7525], ["O", 0.7001, 0.2845, 0.8164], ["Ga", 0.9825, 0.7463, 0.4776], ["O", 0.2733, 0.9541, 0.9525], ["O", 0.7824, 0.4903, 0.9489], ["Ga", 0.609, 0.3837, 0.8491], ["Nd", 0.7954, 0.8712, 0.6767], ["Nd", 0.1837, 0.9029, 0.6877], ["O", 0.1178, 0.856, 0.8839], ["O", 0.847, 0.1701, 0.7598], ["Ga", 0.7195, 0.6036, 0.6405], ["O", 0.3621, 0.8809, 0.4435], ["O", 0.2638, 0.7419, 0.6401], ["O", 0.0614, 0.0184, 0.8116], ["O", 0.2311, 0.4417, 0.7474], ["Ga", 0.6285, 0.3656, 0.5983], ["Ga", 0.7214, 0.6123, 0.7356], ["Ga", 0.1223, 0.4302, 0.7919], ["O", 0.9278, 0.4175, 0.8694], ["O", 0.5001, 0.4517, 0.4719], ["Ga", 0.7941, 0.738, 0.5535], ["O", 0.2311, 0.1428, 0.5516], ["Ga", 0.6268, 0.1794, 0.9178], ["Nd", 0.1017, 0.999, 0.5259], ["O", 0.3929, 0.5196, 0.6946], ["Nd", 0.5369, 0.5764, 0.5302], ["O", 0.815, 0.7799, 0.4619], ["O", 0.1195, 0.1209, 0.9848], ["O", 0.5889, 0.5337, 0.612]]}, "definitions": "The barrier for holes is the channel's valence edge less the insulator's, and that for electrons is the insulator's conduction edge less the channel's. By our own rule, the glass's valence edge passes over one filled level for every 20 anions, which in oxides usually puts it 0.2 to 0.7 eV under the highest, and with nitrogen can put it further. Its conduction edge passes over up to as many empty levels that are spread over fewer than ten atoms.", "run_times": ["r²SCAN and HSE06 on the channel's crystal in our DFT code (8 atoms): 26 s on 16 vCPUs (Intel Xeon).", "melt, quench and vibrations of the glass with PET-MAD, 6 runs (105 atoms): 993 to 2,172 s each on 4 vCPUs (AMD EPYC, Intel Xeon).", "r²SCAN relaxation of the glass in our DFT code, 6 runs (105 atoms): 308 to 794 s each on 16 vCPUs (AMD EPYC, Intel Xeon).", "levels of the glass in our DFT code, once with HSE06 and twice with dielectric-dependent PBE0, 6 runs (105 atoms): 303 to 572 s each on 16 vCPUs (AMD EPYC, Intel Xeon).", "melt and quench of the insulator on the channel with PET-MAD, 10 runs (219 atoms): 493 to 1,803 s each on 16 vCPUs (AMD EPYC, Intel Xeon).", "r²SCAN relaxation of the stack in our DFT code, 10 runs (219 atoms): 179 to 443 s each on 16 vCPUs (Intel Xeon)."]}